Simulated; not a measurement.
{"formula": "Mg3HgTe4", "space_group": "P-43m", "property": "point defect", "of": {"defect": "La on Hg's site"}, "method": {"name": "r²SCAN+rVV10 supercell at one k-point, searched from several starting structures in PBEsol, corrected for its size, and set against HSE06's band edges", "program": "VASP 6.6.1, with our DFT code for the band edges and the permittivity, and pydefect 0.10.1 for the correction", "known_error": "Twenty donors' levels were 0.15 eV from measured ones on average, but the seven deeper than 0.1 eV were 0.4 off and the worst 1.4; formation energies were 0.5 eV off for Schottky and Frenkel pairs, nearly all in halides, and a like calculation of neutral oxygen vacancies was 0.8 eV off."}, "notes": ["Charges from +1 to −1 were calculated, in a supercell of 48 atoms whose images lie 11.2 Å apart. There, at one mean-value k-point, away from Γ, VASP relaxed nine defect structures with PBEsol, and then, with r²SCAN+rVV10, the best at each charge that the defect held. A relaxation stops, often at its first step in the second functional, once it is predicted to gain under 4 meV more in the first or 8 meV in the second, and that gain is counted. One that runs out of steps may have up to 50 meV left. The size correction (after Kumagai and Oba) uses a static permittivity of 10.0.", "Only the nearest neighbours are listed, so longer bonds may be left out.", "The remaining notes are on the crystal's structure and ground state.", "The gap in r²SCAN+rVV10 is typically 20 to 30% too narrow, by our tests.", "With spin–orbit coupling a gap in r²SCAN+rVV10 is usually too narrow, so it needn't be nearer the real one than the gap without."], "caution": "Some of these results are doubtful; see the notes after them.", "structure": {"cell": {"a": 6.459}, "sites": [["Mg", "3c", 0, 0.5, 0.5], ["Hg", "1a", 0, 0, 0], ["Te", "4e", 0.2538, 0.2538, 0.2538]], "relaxed_in": "r²SCAN+rVV10", "starting_structure": "a calculated one, made by putting other elements into a structure from the Materials Project or the Crystallography Open Database and relaxing it with the learned potential PET-OMat"}, "values": {"stable_charges": null, "transition_levels": null, "formation_energy_with_fermi_level_at_valence_band_top_eV": null, "formation_energy_with_fermi_level_in_mid_gap_eV": null}, "ground_state": {"method": "r²SCAN+rVV10", "program": "our DFT code", "energy_above_hull_meV_per_atom": 10, "magnetic_order": "none"}, "notes_on_the_results": {"notes": ["The band edges are HSE06's, by our DFT code, 2.0 eV apart. Aligned by the mean electrostatic potential, HSE06's valence-band top lies 0.25 eV below r²SCAN+rVV10's, and its conduction-band bottom 0.18 eV above r²SCAN+rVV10's, whose gap is 1.55 eV with the supercell's settings. These values leave out spin–orbit coupling, which narrows the ground state's gap by 0.24 eV. Unless it is said below, a deep level stays put while those edges move, so its depth changes by that edge's shift.", "The defect's levels aren't settled, since at a charge of −1 the whole cell rearranged. Started from the same rearrangement, the perfect supercell gains nothing that matters in PBEsol, so the rearrangement is the defect's own, and reaches too far for this cell.", "The study goes on without counting those runs of the defect, so none of the numbers below is settled. That leaves no calculated state at a charge of −1, though one there may be stable. It may lie far lower, so any formation energy below may be far too high, and any charge beyond those that were calculated is a guess. As the Fermi level rises through the gap, the defect's charge goes from +1 to 0. (+1/0) is shallow: no deeper state of its electron was found, and a hydrogen-like model with a calculated band mass of 0.18 free-electron masses binds it by roughly 0.025 eV.", "At a charge of +1, it has 4 Te at 3.08 Å, where Hg had 4 Te at 2.84 Å.", "Formation energy, not settled: 1.56 eV with the Fermi level in mid-gap (0.56 eV at the valence-band top and 2.52 eV at the conduction-band bottom), under the conditions of growth that favour the defect most, with chemical potentials, counted from the elements at 0 K, of −4.28 eV for La and 0.00 eV for Hg, in equilibrium with elemental Hg, solid HgTe from the Materials Project and solid LaTe₂ from the Materials Project. These energies put the crystal 10 meV per atom above its competing phases of other formulas, which is within the functional's error, so it is taken as level with them, which narrows the chemical potentials' range or fixes them.", "At a charge of −1 at least one starting structure didn't settle, or rearranged the whole cell, and is left out. Where La has a partly filled d or f shell, its levels are less sure, since r²SCAN misplaces such a shell. At a charge of −1 the extra electrons spread widely from each of the search's usual starting structures that settled in PBEsol, whose conduction band lies too low. So three distorted starting structures were relaxed again at a k-point where that band lies 0.23 eV higher. The lowest structure that kept those electrons localised is the best at that charge back at the usual k-point, but its distortion reaches too far for this cell. A DX centre isn't ruled out.", "These further numbers aren't settled. A state at a charge of −1 isn't counted, since the whole cell rearranged. If it is counted, then by r²SCAN+rVV10's own states, at +1 and −1, the uncounted state at a charge of −1 misses being stable by 0.22 eV."]}, "run_times": {"this_property": ["Our DFT code, r²SCAN single point, 2 runs (8 atoms): 6 s (128 k-points) and 9 s (32 k-points) on 4 vCPUs (AMD EPYC).", "Our DFT code, r²SCAN single point with band energies, 3 runs (8 atoms): from 5 s (32 k-points, bands at 4 k-points) to 6 s (5×5×5 k-mesh, bands at 4 k-points) on 4 vCPUs, summing to 17 s.", "Our DFT code, HSE06 single point (8 atoms, 32 k-points): 12 s on 16 vCPUs (AMD EPYC).", "Our DFT code, r²SCAN DFPT Γ-point phonons, permittivity and Born charges with their ground state (8 atoms, 54 k-points, further k-points of its own for the field's response): 3.1 min on 4 vCPUs (Intel Xeon Platinum 8488C).", "pydefect, finite-size charge corrections, 16 runs: 2 to 3 s each on 4 vCPUs (AMD EPYC), summing to 41 s.", "Its runs, timed or not, include those on the perfect crystal, and any on an element, but not those behind its hull of competing phases."]}}